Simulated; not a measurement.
{"series": "surface segregation, as the face changes (dopant: Mg; its sublattice: cation sites; crystal: GaAs; cover: none)", "what_changes": "the face", "about": "These values are gathered from the members' own records, and the series may have further members that aren't given here. A pair of members is compared in the methods that have both. The methods disagree on it if two put it in opposite orders, each by more than any stated margin, and it's otherwise too close to tell if one is within that margin. Signs are counted likewise. A percentage is null where the mean size is within the margin. Agreement between methods doesn't show that they're right.", "quantities": [{"quantity": "the segregation energy from a deep layer to the lowest site in the outermost layer of the atoms that it replaces, with any cover left in place, in eV", "methods_and_checks": ["Plane-wave PAW DFT on slabs in the DFT code, with no zero-point terms. The structures were relaxed with r²SCAN+rVV10, and any other method is a single point on those. This sort of step missed our check against measurements. Against 6 measured segregation enthalpies on Si(001) and Ge(001), r²SCAN+rVV10 was off by 0.29 eV on average (53% of their mean size), and too low in 4. On the same structures the error was 0.30 eV (53%) in HSE06-D3(BJ), 0.26 eV (47%) in rev-vdW-DF2, 0.28 eV (51%) in RPBE. Of 9 differences over 0.3 eV between those cases, r²SCAN+rVV10 had the right sign in 8, and was off by 0.39 eV (72%) on average. The references are all one laboratory's, from growth that may not have reached equilibrium, and no compound was checked. RPBE has no dispersion term, so can put a state that dispersion binds, as it does a large adsorbed molecule, far too high. The methods' agreement is therefore also counted without it. "], "members": [{"member": "(001)-c(4×4)β", "note": "Its own record lists a doubt.", "r²SCAN+rVV10": -0.48, "HSE06-D3(BJ)": -0.7, "rev-vdW-DF2": -0.19, "RPBE": -0.17}, {"member": "(001)-β2(2×4)", "note": "Its own record lists a doubt. The program warned of one of its states in HSE06-D3(BJ).", "r²SCAN+rVV10": -0.27, "HSE06-D3(BJ)": -0.47, "rev-vdW-DF2": -0.06, "RPBE": -0.01}, {"member": "(110)", "note": "The program warned of one of its states in HSE06-D3(BJ).", "r²SCAN+rVV10": -0.17, "HSE06-D3(BJ)": -0.18, "rev-vdW-DF2": -0.09, "RPBE": -0.06}, {"member": "(111)A-2×2", "note": "Its own record lists a doubt. The program warned of one of its states in HSE06-D3(BJ).", "r²SCAN+rVV10": -0.29, "HSE06-D3(BJ)": -0.36, "rev-vdW-DF2": -0.17, "RPBE": -0.13}, {"member": "(111)B-2×2", "note": "Its own record lists a doubt.", "r²SCAN+rVV10": -0.06, "HSE06-D3(BJ)": -0.24, "rev-vdW-DF2": 0.19, "RPBE": 0.23}], "agreement": {"margin": 0.03, "all methods but RPBE": {"on_each_member's_sign": {"agree": 4, "disagree": 1}, "on_each_pair's_order": {"agree": 6, "disagree": 2, "too_close_to_tell": 2}}, "all methods": {"on_each_member's_sign": {"agree": 3, "disagree": 1, "too_close_to_tell": 1}, "on_each_pair's_order": {"agree": 6, "disagree": 3, "too_close_to_tell": 1}}, "HSE06-D3(BJ) against r²SCAN+rVV10": {"on_each_member's_sign": {"agree": 5, "disagree": 0}, "on_each_pair's_order": {"agree": 8, "disagree": 1, "too_close_to_tell": 1}, "mean_difference": -0.136, "mean_absolute_difference_as_percent_of_the_mean_size": 53.5, "mean_absolute_difference_in_changes_between_members_as_percent_of_their_mean_size": 57.3}, "rev-vdW-DF2 against r²SCAN+rVV10": {"on_each_member's_sign": {"agree": 4, "disagree": 1}, "on_each_pair's_order": {"agree": 7, "disagree": 0, "too_close_to_tell": 3}, "mean_difference": 0.19, "mean_absolute_difference_as_percent_of_the_mean_size": 74.8, "mean_absolute_difference_in_changes_between_members_as_percent_of_their_mean_size": 57.3}, "RPBE against r²SCAN+rVV10": {"on_each_member's_sign": {"agree": 3, "disagree": 1, "too_close_to_tell": 1}, "on_each_pair's_order": {"agree": 8, "disagree": 1, "too_close_to_tell": 1}, "mean_difference": 0.226, "mean_absolute_difference_as_percent_of_the_mean_size": 89.0, "mean_absolute_difference_in_changes_between_members_as_percent_of_their_mean_size": 55.2}}}, {"quantity": "the segregation energy from a deep layer to the lowest site in the second outermost layer of the atoms that it replaces, with any cover left in place, in eV", "methods_and_checks": ["Plane-wave PAW DFT on slabs in the DFT code, with no zero-point terms. The structures were relaxed with r²SCAN+rVV10, and any other method is a single point on those. This sort of step missed our check against measurements. Against 6 measured segregation enthalpies on Si(001) and Ge(001), r²SCAN+rVV10 was off by 0.29 eV on average (53% of their mean size), and too low in 4. On the same structures the error was 0.30 eV (53%) in HSE06-D3(BJ), 0.26 eV (47%) in rev-vdW-DF2, 0.28 eV (51%) in RPBE. Of 9 differences over 0.3 eV between those cases, r²SCAN+rVV10 had the right sign in 8, and was off by 0.39 eV (72%) on average. The references are all one laboratory's, from growth that may not have reached equilibrium, and no compound was checked. RPBE has no dispersion term, so can put a state that dispersion binds, as it does a large adsorbed molecule, far too high. The methods' agreement is therefore also counted without it. "], "members": [{"member": "(001)-c(4×4)β", "note": "Its own record lists a doubt. The program warned of one of its states in HSE06-D3(BJ).", "r²SCAN+rVV10": -0.08, "HSE06-D3(BJ)": -0.15, "rev-vdW-DF2": 0.01, "RPBE": 0.05}, {"member": "(001)-β2(2×4)", "note": "Its own record lists a doubt. The program warned of one of its states in HSE06-D3(BJ).", "r²SCAN+rVV10": -0.31, "HSE06-D3(BJ)": -0.5, "rev-vdW-DF2": -0.09, "RPBE": -0.11}, {"member": "(110)", "note": "The program warned of one of its states in HSE06-D3(BJ).", "r²SCAN+rVV10": -0.18, "HSE06-D3(BJ)": -0.17, "rev-vdW-DF2": -0.15, "RPBE": -0.18}, {"member": "(111)A-2×2", "note": "Its own record lists a doubt. The program warned of one of its states in HSE06-D3(BJ).", "r²SCAN+rVV10": -0.19, "HSE06-D3(BJ)": -0.19, "rev-vdW-DF2": -0.15, "RPBE": -0.17}, {"member": "(111)B-2×2", "note": "Its own record lists a doubt.", "r²SCAN+rVV10": -0.08, "HSE06-D3(BJ)": -0.09, "rev-vdW-DF2": -0.09, "RPBE": -0.09}], "agreement": {"margin": 0.03, "all methods but RPBE": {"on_each_member's_sign": {"agree": 4, "disagree": 0, "too_close_to_tell": 1}, "on_each_pair's_order": {"agree": 4, "disagree": 3, "too_close_to_tell": 3}}, "all methods": {"on_each_member's_sign": {"agree": 4, "disagree": 1}, "on_each_pair's_order": {"agree": 4, "disagree": 3, "too_close_to_tell": 3}}, "HSE06-D3(BJ) against r²SCAN+rVV10": {"on_each_member's_sign": {"agree": 5, "disagree": 0}, "on_each_pair's_order": {"agree": 7, "disagree": 0, "too_close_to_tell": 3}, "mean_difference": -0.052, "mean_absolute_difference_as_percent_of_the_mean_size": 33.3, "mean_absolute_difference_in_changes_between_members_as_percent_of_their_mean_size": 82.5}, "rev-vdW-DF2 against r²SCAN+rVV10": {"on_each_member's_sign": {"agree": 4, "disagree": 0, "too_close_to_tell": 1}, "on_each_pair's_order": {"agree": 5, "disagree": 2, "too_close_to_tell": 3}, "mean_difference": 0.074, "mean_absolute_difference_as_percent_of_the_mean_size": 46.4, "mean_absolute_difference_in_changes_between_members_as_percent_of_their_mean_size": 91.2}, "RPBE against r²SCAN+rVV10": {"on_each_member's_sign": {"agree": 4, "disagree": 1}, "on_each_pair's_order": {"agree": 5, "disagree": 2, "too_close_to_tell": 3}, "mean_difference": 0.068, "mean_absolute_difference_as_percent_of_the_mean_size": 42.9, "mean_absolute_difference_in_changes_between_members_as_percent_of_their_mean_size": 96.5}}}]}